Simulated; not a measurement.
{"formula": "Co2Mn3S8", "space_group": "C2/m", "property": "electric field gradients and quadrupole couplings", "method": {"name": "r²SCAN", "program": "dft", "known_error": "In our tests on 74 crystals, none a known magnet or with a U, 83 quadrupole couplings lay typically 10% from the measured ones, but small ones can be far off, and in four salts with nearly degenerate d orbitals Fe's Mössbauer splittings were mostly 1.6 to 3 times too large."}, "notes": ["The gradients are for atoms at rest. Vzz is the tensor's principal value of largest size. A coupling is the size of eQVzz/h, for the isotope's tabulated quadrupole moment Q (Stone, IAEA, INDC(NDS)-0833, 2021). A site's number counts its element's sites in the structure's order.", "The gradients are those of the magnetic state, whose order, uneven filling of the orbitals or slight distortion can give a site a gradient or an asymmetry that the structure's symmetry forbids. Where it makes a site's atoms differ, the largest is given. An NQR line leaves out the hyperfine field of that order, which would split it.", "The remaining notes are on the crystal's structure and ground state.", "r²SCAN can choose the wrong magnetic order, or give one to a crystal that really has none."], "caution": "The crystal's structure or ground state is in some doubt; see the notes after the results.", "structure": {"cell": {"a": 11.63, "b": 6.73, "c": 6.217, "beta": 109.22}, "sites": [["Co", "4i", 0.2515, 0, 0.5117], ["Mn", "2a", 0, 0, 0], ["Mn", "4h", 0, 0.252, 0.5], ["S", "4i", 0.122, 0, 0.7261], ["S", "4i", 0.3738, 0, 0.2899], ["S", "8j", 0.1334, 0.241, 0.2902]], "relaxed_in": "r²SCAN", "starting_structure": "a calculated one from the Alexandria database"}, "values": {"sites": {"Co": {"Vzz_1e21_V_per_m2": 1.43, "asymmetry": 0.08, "Vzz_axis": "at 50° to its shortest bond (to S)", "isotope": "59Co", "quadrupole_coupling_size_MHz": 14.5, "highest_NQR_line_MHz": 3.1}, "Mn1": {"Vzz_1e21_V_per_m2": -0.53, "asymmetry": 0.25, "isotope": "55Mn", "quadrupole_coupling_size_MHz": 4.24, "highest_NQR_line_MHz": 1.26}, "Mn2": {"Vzz_1e21_V_per_m2": 1.14, "asymmetry": 0.39, "isotope": "55Mn", "quadrupole_coupling_size_MHz": 9.09, "highest_NQR_line_MHz": 2.65}, "S1": {"Vzz_1e21_V_per_m2": -1.96, "asymmetry": 0.76, "isotope": "33S", "quadrupole_coupling_size_MHz": 3.28, "highest_NQR_line_MHz": 1.79}, "S2": {"Vzz_1e21_V_per_m2": -3.35, "asymmetry": 0.77, "isotope": "33S", "quadrupole_coupling_size_MHz": 5.63, "highest_NQR_line_MHz": 3.08}, "S3": {"Vzz_1e21_V_per_m2": -2.34, "asymmetry": 0.67, "isotope": "33S", "quadrupole_coupling_size_MHz": 3.93, "highest_NQR_line_MHz": 2.1}}}, "ground_state": {"method": "r²SCAN", "program": "dft", "energy_above_hull_meV_per_atom": 56, "magnetic_order": "antiferromagnetic"}, "notes_on_the_results": {"notes": ["By Löwdin's projections, Co's d orbitals hold 7.73 electrons, and dxy + dx²−y² − (dxz + dyz)/2 − dz² is +0.04, with z along the axis of Vzz. These counts move charge from anions to cations, so they compare only between sites with like neighbours, and to about 0.03 electron. A positive imbalance makes Vzz more positive, but uneven p orbitals, which aren't counted, often outweigh it.", "The remaining notes are on the crystal's structure and ground state.", "Without a U, the gap in r²SCAN of a compound with moments on an open d shell can be several times too narrow."]}, "run_times": {"this_property": ["r²SCAN single point with electric field gradients (26 atoms, 90 k-points, spin-polarised): 43 s on 16 vCPUs (AMD EPYC).", "r²SCAN single point (26 atoms, 90 k-points, spin-polarised): 64 s on 16 vCPUs (AMD EPYC).", "Together these used 29 vCPU-minutes."]}}